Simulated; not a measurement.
{"formula": "Sr2CaTe3", "space_group": "Immm", "property": "effective masses", "method": {"name": "r²SCAN+rVV10 without spin–orbit coupling or phonons, as the bare bands' conductivity masses, averaged over each edge's carriers at 300 K", "program": "The DFT code and BoltzTraP2 26.3.1", "known_error": "In our tests against HSE06 with spin–orbit coupling, r²SCAN's mean masses were 8% off for the electrons of 12 semiconductors and 13% off for the holes of nine, which were mostly too light."}, "notes": ["A carrier's mass is the harmonic mean over directions.", "The distance to the next band is the least at one k-point, among the states within 0.1 eV of the edge.", "Spin–orbit coupling on its heavy atoms can change the masses markedly.", "Coordinates of k are in the reciprocal axes of the conventional cell.", "The remaining notes are on the crystal's structure and ground state.", "The gap in r²SCAN+rVV10 is typically 20 to 30% too narrow, by our tests.", "With spin–orbit coupling a gap in r²SCAN+rVV10 is usually too narrow, so it needn't be nearer the real one than the gap without."], "values": {"electron_mass_mₑ": 0.36, "electron_masses_by_direction_mₑ": {"along a": 0.36, "along c": 0.36, "along b": 0.37}, "electron_density_of_states_mass_mₑ": 0.9, "effective_density_of_conduction_states_at_300_K_per_cm3": 2.1e+19, "conduction_bottom_at": "zone-boundary point k = (0, 0, 1)", "distance_to_the_next_conduction_band_eV": 0.46, "hole_mass_mₑ": 0.64, "hole_masses_by_direction_mₑ": {"along b": 0.61, "along a": 0.66, "along c": 0.66}, "hole_density_of_states_mass_mₑ": 1.1, "effective_density_of_valence_states_at_300_K_per_cm3": 2.9e+19, "valence_top_at": "Γ", "distance_to_the_next_valence_band_eV": 0.0}, "structure": {"cell": {"a": 4.634, "b": 6.577, "c": 13.918}, "sites": [["Sr", "4i", 0, 0, 0.3321], ["Ca", "2a", 0, 0, 0], ["Te", "2d", 0.5, 0, 0.5], ["Te", "4j", 0.5, 0, 0.1596]], "relaxed_in": "r²SCAN+rVV10", "starting_structure": "a calculated one from the Alexandria database"}, "ground_state": {"method": "r²SCAN+rVV10", "program": "dft", "energy_above_hull_meV_per_atom": 10, "magnetic_order": "none"}, "run_times": {"this_property": ["r²SCAN+rVV10 single point with band energies (6 atoms, 48 k-points, bands at 50 k-points): 12 s on 4 vCPUs (AMD EPYC).", "r²SCAN+rVV10 single point with band energies, 5 runs (6 atoms, 48 k-points): from 6 s (bands at 221 k-points) to 9 s (bands at 320 k-points) on 16 vCPUs (AMD EPYC), summing to 38 s.", "BoltzTraP2, band interpolation and Boltzmann transport (6 atoms, 5 bands, 739 irreducible k-points): 19 s on 4 vCPUs (Intel Xeon).", "Together these used 12 vCPU-minutes."]}}